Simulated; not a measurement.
{"formula": "CsNiHfS3", "space_group": "P-1", "property": "orbital make-up of the electronic states", "method": {"name": "r²SCAN, with Löwdin's projections of the states", "program": "our DFT code", "known_error": "In our tests on 61 crystals, our DFT code and VASP agreed within 0.05 eV on a centre and 1 point on a share nine times in ten, but another choice of orbitals often changes a share by 10 to 60% of itself, and typically moves a centre by 0.1 eV, or by 0.3 for an early metal's d and 0.7 for a metal's p."}, "notes": ["Our DFT code projects the states on free atoms' orbitals, made orthogonal by Löwdin's method, and our own script averages over energy, so counts and shares are approximate.", "A shell's centre is the mean energy of the middle 80% of its filled states, over all its element's atoms, and its marks are the means around their 10% and 90% points. Its count includes its share of the bonds, so a formally empty shell has one too.", "Energies are from the valence-band top, and states are counted down to −12 eV, or −17 for Cs 5p, Hf 5d and S 3p. A shell may have gaps between its marks, so its centre is a mean and needn't be a level. Weight in a distant band can pull a mark far out, and the centre too.", "The shares of the highest filled and the lowest empty state are means over any states that are degenerate with them. Those within 0.3 eV can differ, since a flatter band nearby can outweigh that state.", "The rest of the states lies in shells that aren't named, such as most elements' outer s, or in no orbital, as between the atoms. Most metals' empty p shells aren't projected on, so their neighbours' counts and shares take in part of that weight.", "The empty d shell of Cs isn't projected on, so the other atoms' shares take in part of that weight.", "These states are calculated without spin–orbit coupling, which would split Cs 5p and Hf 5d.", "The remaining notes are on the crystal's structure and ground state.", "r²SCAN's large moments can open a gap in a chalcogenide or pnictide of Fe, Co or Ni that is really a metal, as FeSe is, though a real gap may also be over twice as wide.", "r²SCAN can choose the wrong magnetic order, or give one to a crystal that really has none."], "values": {"filled_shells": {"Cs 5p": {"electrons_per_atom": 6.0, "centre_eV": -9.14, "lower_mark_eV": -9.8, "upper_mark_eV": -8.5}, "Ni 3d": {"electrons_per_atom": 8.7, "centre_eV": -1.92, "lower_mark_eV": -4.2, "upper_mark_eV": -0.5}, "Hf 5d": {"electrons_per_atom": 2.7, "centre_eV": null, "lower_mark_eV": null, "upper_mark_eV": -1.2}, "S 3p": {"electrons_per_atom": 4.8, "centre_eV": -3.58, "lower_mark_eV": -5.3, "upper_mark_eV": -1.4}}, "shares_within_0.3_eV_of_the_valence_band_top_percent": {"Ni 3d": 59, "S 3p": 28, "Hf 5d": 7, "the rest": 6}, "shares_within_0.3_eV_of_the_conduction_band_bottom_percent": {"Ni 3d": 74, "S 3p": 17, "Hf 5d": 5, "the rest": 4}, "shares_of_the_highest_filled_state_percent": {"Ni 3d": 47, "S 3p": 40, "Hf 5d": 9, "the rest": 4}, "shares_of_the_lowest_empty_state_percent": {"Ni 3d": 69, "S 3p": 16, "Hf 5d": 9, "the rest": 6}}, "structure": {"cell": {"a": 3.727, "b": 9.114, "c": 9.594, "alpha": 63.87, "beta": 89.81, "gamma": 89.65}, "sites": [["Cs", "2i", 0.2431, 0.2706, 0.2556], ["Ni", "2i", 0.2199, 0.42, 0.5921], ["Hf", "2i", 0.2461, 0.8139, 0.1622], ["S", "2i", 0.2519, 0.3689, 0.8513], ["S", "2i", 0.2526, 0.9798, 0.8577], ["S", "2i", 0.2678, 0.7037, 0.4494]], "relaxed_in": "r²SCAN", "starting_structure": "a calculated one from the Alexandria database"}, "ground_state": {"method": "r²SCAN", "program": "our DFT code", "energy_above_hull_meV_per_atom": 0, "magnetic_order": "antiferromagnetic"}, "notes_on_the_results": {"notes": ["Part of Hf 5d lies far down, among the s bands, which pull its lower mark down to −12.0 eV, and can pull its centre too, which comes out at −4.44 eV, so neither is given as a value.", "The highest energy at which Cs 5p holds most of the states is −8.41 eV, and the next band begins 2.30 eV above that.", "The remaining notes are on the crystal's structure and ground state.", "The crystal's relaxation began in space group P2_1/m with 12 atoms in the primitive cell, and didn't keep that symmetry.", "Against the structure on which the magnetic orders were first compared, the lowest one's relaxation shifts atoms by up to 0.11 Å."]}, "run_times": {"this_property": ["Our DFT code, r²SCAN single point with density of states (24 atoms, 4×4×4 k-mesh, 392-point k-mesh for the density of states, spin-polarised): 2.1 min on 16 vCPUs (AMD EPYC)."]}}